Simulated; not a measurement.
{"title": "Diffusion of H through hexagonal MoC, as an interstitial", "series": ["H in conducting carbides, between the sites", "Light impurities in hexagonal MoC, between the sites"], "method": "Plane-wave PAW DFT in VASP 6.6.1, in a neutral periodic cell of the ideal crystal, of fixed size, with no spin–orbit coupling. The supercells have no spin, though PBEsol tested the guest's main structures for a moment. The learned potentials PET-OMat-S 1.0 and PET-MAD-S 1.6 proposed structures and shaped the optimiser's steps, and give none of the values. r²SCAN relaxed them with quicker settings: a coarse 2×2×2 k-mesh, a smearing of 0.2 eV, a cutoff of 400 eV, and softer PAW datasets, some with fewer semicore shells. Those also gave the guest's force constants, by central differences with the host held still. Its final energies are single points at 500 eV, with the recommended or harder datasets, on a 5×5×5 mesh in the coarse mesh's density (Harris's energy), extrapolated from a smearing of 0.1 eV to none. For those each structure was given any symmetry that it had within 0.1 Å, and stretched to those datasets' lattice, which was relaxed at 800 eV. r²SCAN+rVV10, PBEsol and RPBE gave single points at those structures on the coarse mesh, stretched to each one's own lattice (for r²SCAN+rVV10 only to first order, by the pressure), and take r²SCAN's correction for the mesh and its force constants. Each relaxed its own gases and elements.", "search": "Between them the potentials found 12 forms and tried 66 paths. r²SCAN's runs on those that could matter numbered 20 for single points, 4 for relaxations and 4 for searches for saddles. Each new saddle that converged was followed down to its ends. Twenty random cases were searched again, harder and from another seed but with the same potentials. They gave no path that was over 0.02 eV (1%) lower. The guest may push out a host atom that stays near, but the crystal has no other defect. In a real film, grain boundaries are often much faster than the lattice.", "definitions": "A migration barrier is the highest saddle of the lowest path found on which the guest can travel without end in those directions, over its lowest form. Directions are on the conventional cell's three axes. The diffusivity is a lone interstitial's, from harmonic transition-state theory for each hop found, summed over the crystal's network of them. It counts only the guest's own vibrations, and leaves out the host's, tunnelling, recrossing, expansion, melting and changes of phase. The theory fails where a barrier is under a few kT, and an error of 0.1 eV is 0.75 decades at 400 °C. The activation energy and D₀ are those of the tangent to ln D against 1/kT. The permeability is the interstitials' steady flux times a film's thickness, with 1 bar of each named gas on one side and no guest on the other. It assumes a dilute solution, surfaces in equilibrium with the gases, and that no compound of the guest forms, so under a reactive gas it's only a coefficient, to be scaled down to the guest's real activity. A relaxation volume is the defect's swelling of the crystal at a fixed shape: the rise in the cell's pressure times its volume, over the bulk modulus for an even scaling of the perfect crystal. A free crystal's can differ much where the crystal is anisotropic or its atoms shift under pressure, and a small one even in sign. The strain energy is roughly what the even swelling would release, and hasn't been taken off.", "known_errors": "The main method was set against measurements of hydrogen in compounds: 1 of its activation energies was off by 22% (0.10 eV too high). That had too few cases for a verdict. Any other quantity here is unchecked. In tests, a still finer mesh moved barriers by up to 0.04 eV (3%) in eight cases, harder datasets at 600 eV by up to 0.01 eV (1%) in six, and a self-consistent density by as much in five. The fine mesh's own correction can be 0.2 eV (about 10%), so the path that the coarse one chose may not be quite the lowest. The cell's size wasn't tested. Relaxation volumes come from the coarse mesh, and were up to 12% off for five interstitials, and probably about 20% for copper's vacancy, though one doubtful test gave 50%. A hop that seemed to lie well under the highest had only one single point, which can miss its top.", "doubts": ["Some of these results are doubtful; see the notes after them."], "host": {"name": "hexagonal MoC", "structure": "WC type", "space_group": "P-6m2 (187)", "r²SCAN lattice constants, Å": [2.914, 2.914, 2.819], "r²SCAN bulk modulus, under a uniform stretch with no relaxation, GPa": 364, "supercell": "128 sites, about 11 Å or more from their images", "formation energy, eV per atom": {"r²SCAN": -0.2, "r²SCAN+rVV10": -0.21, "PBEsol": -0.22, "RPBE": -0.18}, "r²SCAN mean Bader charges, e": {"Mo": 1.29, "C": -1.29}}, "traps": "In r²SCAN, the C vacancy binds this guest by 0.58 eV. In r²SCAN, the Mo vacancy binds this guest by 0.93 eV. Such traps lower the effective diffusivity, but not the steady permeation by interstitials.", "values": {"migration barrier along [0 0 1], eV": {"static": {"r²SCAN": 0.51, "r²SCAN+rVV10": 0.51, "PBEsol": 0.33, "RPBE": 0.41}, "with zero-point energies": {"r²SCAN": 0.41, "r²SCAN+rVV10": 0.4, "PBEsol": 0.22, "RPBE": 0.3}}, "migration barrier in all three dimensions, eV": {"static": {"r²SCAN": 1.17, "r²SCAN+rVV10": 1.19, "PBEsol": 1.18, "RPBE": 1.1}, "with zero-point energies": {"r²SCAN": 1.18, "r²SCAN+rVV10": 1.21, "PBEsol": 1.2, "RPBE": 1.11}}, "agreement": "r²SCAN, r²SCAN+rVV10, PBEsol and RPBE put the lowest static barrier from 0.33 to 0.51 eV, a spread of 35% of r²SCAN's value. Only r²SCAN is at its own minimum and saddle, which may explain part of that.", "diffusivity in the fastest direction": {"direction, in r²SCAN at 400 °C": "along [0 0 1]", "log₁₀ D, with D in m²/s": {"100 °C": {"r²SCAN": -11.6, "r²SCAN+rVV10": -11.5, "PBEsol": -9.1, "RPBE": -10.2}, "400 °C": {"r²SCAN": -9.0, "r²SCAN+rVV10": -9.0, "PBEsol": -7.6, "RPBE": -8.2}, "800 °C": {"r²SCAN": -7.7, "r²SCAN+rVV10": -7.7, "PBEsol": -6.9, "RPBE": -7.2}}, "activation energy at 400 °C, eV": {"r²SCAN": 0.44, "r²SCAN+rVV10": 0.44, "PBEsol": 0.26, "RPBE": 0.34}, "log₁₀ D₀ at 400 °C, with D₀ in m²/s": {"r²SCAN": -5.7, "r²SCAN+rVV10": -5.7, "PBEsol": -5.7, "RPBE": -5.7}}, "diffusivity in the slowest direction": {"direction, in r²SCAN at 400 °C": "within the (0 0 1) plane", "log₁₀ D, with D in m²/s": {"100 °C": {"r²SCAN": -22.1, "r²SCAN+rVV10": -22.4, "PBEsol": -22.3, "RPBE": -21.1}, "400 °C": {"r²SCAN": -14.9, "r²SCAN+rVV10": -15.0, "PBEsol": -15.0, "RPBE": -14.3}, "800 °C": {"r²SCAN": -11.5, "r²SCAN+rVV10": -11.6, "PBEsol": -11.6, "RPBE": -11.2}}, "activation energy at 400 °C, eV": {"r²SCAN": 1.2, "r²SCAN+rVV10": 1.23, "PBEsol": 1.22, "RPBE": 1.13}, "log₁₀ D₀ at 400 °C, with D₀ in m²/s": {"r²SCAN": -5.8, "r²SCAN+rVV10": -5.8, "PBEsol": -5.8, "RPBE": -5.8}}, "r²SCAN's diffusivity of deuterium over that of H": {"100 °C": 0.33, "400 °C": 0.51, "800 °C": 0.61}, "log₁₀ of the permeability in the fastest direction, in atoms m⁻¹ s⁻¹": {"under H₂": {"100 °C": {"r²SCAN": 4.9, "r²SCAN+rVV10": 5.4, "PBEsol": 8.6, "RPBE": 3.7}, "400 °C": {"r²SCAN": 11.4, "r²SCAN+rVV10": 11.7, "PBEsol": 13.5, "RPBE": 10.8}, "800 °C": {"r²SCAN": 14.4, "r²SCAN+rVV10": 14.6, "PBEsol": 15.8, "RPBE": 14.1}}}}, "the lowest form, in r²SCAN": {"form": "The guest lies 1.68 Å from the nearest site, which is one of Mo.", "guest's nearest atoms' distances, Å": {"Mo": [1.73, 1.73, 1.73], "C": [2.22, 2.22, 2.22, 2.22, 2.22, 2.22]}, "guest's Bader charge, e": -0.33, "guest's Bader volume, Å³": 2.9, "quanta of the guest's vibrations, meV": [52, 244, 244], "relaxation volume, Å³": 2.1, "strain energy of the fixed cell, eV": 0.0, "atoms around the guest (x y z from it, Å)": "Mo -1.50 -0.87 0.00; Mo 0.00 1.73 0.00; Mo 1.50 -0.87 0.00; C 1.48 0.85 -1.42; C 1.48 0.85 1.42; C 0.00 -1.71 -1.42; C 0.00 -1.71 1.42; C -1.48 0.85 -1.42; C -1.48 0.85 1.42; Mo -1.46 -0.84 -2.82; Mo -1.46 -0.84 2.82; Mo 0.00 1.68 -2.82; Mo 0.00 1.68 2.82; Mo 1.46 -0.84 -2.82; Mo 1.46 -0.84 2.82; Mo 0.00 -3.37 0.00; Mo -2.92 1.69 0.00; Mo 2.92 1.69 0.00"}, "the highest saddle for travel in all three dimensions, in r²SCAN": {"on a hop in which": "the guest moves 2.01 Å", "form": "The guest lies 0.86 Å from the nearest site, which is one of C. Site with no atom of its own within 0.7 Å: C (0.9 Å from the guest). An atom of C (1.1 Å from the guest) lies off the sites, or shares one.", "guest's nearest atoms' distances, Å": {"C": [1.12]}, "guest's Bader charge, e": -0.25, "guest's Bader volume, Å³": 2.4, "quanta of the guest's vibrations across the path, meV": [247, 329], "relaxation volume, Å³": 3.4, "strain energy of the fixed cell, eV": 0.01, "atoms around the guest (x y z from it, Å)": "C 0.00 1.12 0.00; Mo 0.00 -0.87 -1.48; Mo 0.00 -0.87 1.48; C -1.45 -1.67 0.00; C 1.45 -1.67 0.00; Mo -1.47 1.73 -1.43; Mo -1.47 1.73 1.43; Mo 1.47 1.73 -1.43; Mo 1.47 1.73 1.43; C 0.00 0.87 -2.83; C 0.00 0.87 2.83; C -2.91 0.87 0.00; C 2.91 0.87 0.00; Mo -2.91 -0.82 -1.41; Mo -2.91 -0.82 1.41; Mo 2.91 -0.82 -1.41; Mo 2.91 -0.82 1.41"}, "path": {"about": "These hops can be repeated without end, with any steps between forms that differ by under 0.35 Å, which are taken to have no barrier and aren't listed. Energies here are r²SCAN's with the quicker settings, which can be 0.1 eV or more off, over form A, which is the lowest. A form with no energy wasn't fully relaxed in DFT, and its shape may be a learned potential's.", "forms": {"A": {"energy, eV": 0.0, "form": "The guest lies 1.68 Å from the nearest site, which is one of Mo.", "guest's nearest atoms' distances, Å": {"Mo": [1.73, 1.73, 1.73], "C": [2.22, 2.22, 2.22, 2.22, 2.22, 2.22]}}, "B": {"energy, eV": null, "form": "The guest lies 1.69 Å from the nearest site, which is one of Mo.", "guest's nearest atoms' distances, Å": {"Mo": [1.74, 1.74, 1.75], "C": [2.12, 2.12, 2.12]}}, "C": {"energy, eV": 0.48, "form": "The guest lies 1.16 Å from the nearest site, which is one of C.", "guest's nearest atoms' distances, Å": {"C": [1.19]}}}, "hops": [{"from": "B", "to": "C", "top, eV": null, "note": "No saddle was shown to join these forms. The path is a learned potential's or a straight one, which DFT checked only by single points."}, {"from": "C", "to": "B", "top, eV": null, "note": "No saddle was shown to join these forms. The path is a learned potential's or a straight one, which DFT checked only by single points."}]}, "notes_on_the_results": {"doubts": ["The hop that limits travel along [0 0 1] has no final energy, so that barrier is rougher.", "The barrier of a further direction rests on a hop that DFT checked only by single points, as no descent from a saddle confirmed it. No path was found without that hop.", "The barrier rests on a hop that DFT checked only by single points, as no descent from a saddle confirmed it. Without that hop the quicker settings give 1.15 eV, in place of 0.50."]}, "run_times": ["a perfect crystal, relaxed in r²SCAN in VASP, 4 runs (1 to 2 atoms): 68 to 170 s each on 32 vCPUs (AMD EPYC).", "a perfect crystal, relaxed in PBEsol in VASP, 3 runs (1 to 2 atoms): 40 to 88 s each on 32 vCPUs (AMD EPYC).", "a perfect crystal, relaxed in RPBE in VASP, 3 runs (1 to 2 atoms): 35 to 315 s each on 32 vCPUs (AMD EPYC, Intel Xeon).", "a perfect crystal, relaxed in r²SCAN+rVV10 in VASP, 3 runs (1 to 2 atoms): 50 to 160 s each on 32 vCPUs (AMD EPYC).", "a reference gas, relaxed in r²SCAN in VASP, with its vibrations (2 atoms): 197 s on 16 vCPUs (AMD EPYC).", "a reference gas, relaxed in PBEsol in VASP, with its vibrations (2 atoms): 195 s on 16 vCPUs (AMD EPYC).", "a reference gas, relaxed in RPBE in VASP, with its vibrations (2 atoms): 90 s on 16 vCPUs (AMD EPYC).", "a reference gas, relaxed in r²SCAN+rVV10 in VASP, with its vibrations (2 atoms): 550 s on 16 vCPUs (AMD EPYC).", "single points in r²SCAN and r²SCAN+rVV10 in VASP, with Bader charges by critic2, and r²SCAN's levels on the fine mesh, 4 runs (128 to 129 atoms): 3,919 to 4,562 s each on 32 vCPUs (AMD EPYC, Intel Xeon).", "a PBEsol single point in VASP, on the coarse mesh, 4 runs (128 to 129 atoms): 548 to 873 s each on 16 vCPUs (AMD EPYC, Intel Xeon).", "a RPBE single point in VASP, on the coarse mesh, 4 runs (128 to 129 atoms): 827 to 1,284 s each on 16 vCPUs (AMD EPYC).", "a search for forms and paths with the learned potential PET-OMat-S 1.0, which only proposes structures (129 atoms): 500 s on 8 vCPUs (AMD EPYC).", "a search for forms and paths with the learned potential PET-MAD-S 1.6, which only proposes structures (129 atoms): 702 s on 8 vCPUs (AMD EPYC).", "the choice of the next runs, with any further paths from the learned potential PET-OMat-S 1.0, 10 runs: 1 to 169 s each on 4 vCPUs (AMD EPYC, Intel Xeon).", "a r²SCAN single point in VASP, to screen a proposed structure, 20 runs (129 atoms): 671 to 2,975 s each on 16 vCPUs (AMD EPYC, Intel Xeon).", "a r²SCAN relaxation in VASP, with the guest's force constants, 4 runs (129 atoms): 1,238 to 2,753 s each on 32 vCPUs (AMD EPYC).", "a r²SCAN search for a saddle in VASP, with the guest's force constants and a descent to its ends, 4 runs (129 atoms): 2,243 to 4,656 s each on 32 vCPUs (AMD EPYC, Intel Xeon).", "PBEsol single points in VASP, with and without spin, 2 runs (129 atoms): 1,906 to 2,609 s each on 16 vCPUs (AMD EPYC)."]}